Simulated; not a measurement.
{"formula": "Au5Ge2Sb2", "space_group": "C2/m", "property": "optical response and colour of a metal", "method": {"name": "r²SCAN", "program": "dft", "known_error": "In our tests on 21 metals, its reflectance near 633 nm missed the measured one by 4 percentage points in the median, but by 19 to 28 in copper, TiN and AuAl₂, and in an earlier test by 38 in VN."}, "notes": ["The spectrum is that of independent particles, without local fields or spin–orbit coupling. The free electrons' damping isn't calculated, but taken as 0.1 eV. The transitions between bands are smeared by 0.1 eV, and their lifetimes, which would smooth peaks and dips, are left out.", "A reflectance is a flat surface's at normal incidence, and the colour is that of its mirror reflection in daylight. They and ε are means over polarisations. The film is free-standing and has that mean ε, and the sunlight is AM1.5G. The sphere is far smaller than the wavelength, and a value for a range is a mean over photon energy.", "r²SCAN puts the filled d bands of Au too high, so any transitions from them begin too low, in a true metal by some tenths of an eV.", "The lowest plasmon is taken as the first energy at which ε₁ rises through zero with an ε₂ under 2, or under 5 if that zero is sharp. The strongest peak of energy loss can lie far higher. Over 8 eV ε₁ often grazes zero, so the plasmon can be many eV wide, and another zero could have counted. Its energy hasn't been tested against measurement."], "structure": {"cell": {"a": 12.719, "b": 4.612, "c": 7.132, "beta": 105.06}, "sites": [["Au", "2a", 0, 0, 0], ["Au", "4i", 0.1812, 0, 0.4979], ["Au", "4i", 0.3863, 0, 0.0584], ["Ge", "4i", 0.1852, 0, 0.8618], ["Sb", "4i", 0.4259, 0, 0.6245]], "relaxed_in": "r²SCAN", "starting_structure": "a calculated one from the Alexandria database"}, "values": {"unscreened_plasma_energy_of_free_electrons_eV": 4.6, "least_unscreened_plasma_energy_over_polarisations_eV": 3.42, "polarisation_of_plasmon_and_onset": "in the direction in which the crystal conducts best", "lowest_plasmon_eV": 12.55, "interband_onset_eV": null, "reflectance_percent": {"450 nm": 58, "550 nm": 61, "633 nm": 61, "650 nm": 61}, "permittivity_at_633_nm": {"ε1": -5.4, "ε2": 22}, "interband_ε2": {"0.5 eV": 77, "0.75 eV": 57, "1 eV": 38, "1.25 eV": 33, "1.5 eV": 27, "2 eV": 22, "3 eV": 12, "5 eV": 6.7}, "plasmonic_quality_−ε1/ε2_at_633_nm": 0.25, "colour_CIELAB": {"L*": 82, "a*": -1, "b*": 2, "C*": 2}, "sunlight_absorbed_by_an_opaque_piece_percent": 35, "daylight_through_a_10_nm_film_percent": 21, "width_of_hyperbolic_range_eV": 0.0, "absorption_of_a_small_sphere_in_water_um2_per_um3": {"400 to 700 nm": 16, "700 to 1350 nm": 4.5}, "mean_interband_ε2_from_800_to_2500_nm": 44}, "ground_state": {"method": "r²SCAN", "program": "dft", "energy_above_hull_meV_per_atom": 101, "magnetic_order": "none"}, "notes_on_the_results": {"notes": ["The free electrons' plasma energy is 4.60 eV (5.3 along b, 4.8 at 48° from a and 3.4 at 33° from c). The plasmon is given for light polarised in the direction in which the crystal conducts best. With the transitions between bands, the lowest plasmon lies at 12.55 eV, where that polarisation's ε₁ rises through zero and ε₂, with the free electrons' part, is 1.4.", "For light polarised in the direction in which the crystal conducts best, the ε₂ of the transitions between bands is already over 1 at 0.3 eV, the lowest energy that is looked at, so no onset is given. A clear window, in which it stays under 1 just above the plasmon, is looked for only where the plasmon lies under 5 eV.", "At 633 nm, depending on the polarisation, the reflectance runs from 59 to 62%, a contrast of 4 points by the unrounded values.", "The absorption of a small sphere of it in water has no strong, clear peak between 0.5 and 5 eV, but rises to 79 μm² per μm³ by 5 eV. The sphere's plasmon needs ε₁ near −3.5 and a small ε₂.", "From 1.15 eV to 1.28 eV, ε₁ is negative for one polarisation and positive for another, and that is the widest of several such stretches. But to count as hyperbolic it has to be larger in size than ε₂ in both, and no such range is 0.05 eV wide. Within that stretch it comes nearest at 1.20 eV, where ε is −17 + 27i at 52° from c and 0.56 + 36i at 37° from a."]}, "run_times": {"this_property": ["r²SCAN single point with independent-particle optics (9 atoms, 288 k-points, 136 bands, k·p interpolation between the k-points): 2.1 min on 4 vCPUs (AMD EPYC)."]}}